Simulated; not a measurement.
{"film": "amorphous In–Ga oxide (In:Ga = 2:1)", "defect": "one added H", "method": "Plane-wave PAW DFT in VASP 6.6.1, with the potentials In_d, Ga_d_GW, Zn, O and H, at 450 eV, in a periodic amorphous cell of about 72 metal atoms, made self-consistent at the one k-point (¼, ¼, ¼). Each run begins with a rough one in PBEsol, which in a charged cell gives a BRMIX warning, as it starts from neutral atoms. Every run is a single point at a structure that r²SCAN relaxed in our DFT code, in a cell that a learned potential had quenched. A defect's structure is a minimum from a search about one site. It needn't be the lowest there, nor its charge the stable one. The cell has one defect for about 100 O, and a uniform background cancels any charge. Its O are matched to the perfect film's by the least movement, which also names any vacant site, and a distance from the defect is from the nearest of that site and its H. r²SCAN and LAK are meta-GGAs, and HSE06 is a screened hybrid. A quadrupole coupling, as NMR sees it, is C_Q = eQV_zz/h, where V_zz is the largest principal value in size of the electric field gradient at the nucleus, with the atoms at rest and no spin. η is that tensor's asymmetry, from 0 to 1, and near 1 the sign of C_Q means little. Q is 2.85783 for ²H, −25.58 for ¹⁷O, 772 for ¹¹⁵In, 107 for ⁷¹Ga and 122 for ⁶⁷Zn, in mb (Pyykkö, Mol. Phys. 116, 1328, 2018), the last good to 8%. The cores are frozen, so their polarisation is left out. The atoms described are any H, any hydroxyl's O, the nearest metal to any H on metal and, where electrons are trapped, the nearby metal or pair of metals whose spheres gain most s electrons in r²SCAN. Beside an H, those must also match the metals that hold the electrons in our DFT code. If that leaves no O or no metal, the most changed one is added, which is that within 4 Å whose 1s level the defect moves most, up or down. In, Ga and Zn count as bonded to O within 2.65, 2.35 and 2.5 Å, and to H within 2.45, 2.2 and 2.25, and H to O within 1.3.", "film's_making": "The film is modelled by 8 cubic, periodic and stoichiometric cells of 180 atoms, with no surface and no hydrogen of their own. A learned potential cooled each from a melt, at 10 K/ps from 1,900 to 700 K, at no pressure. r²SCAN relaxed the cells to zero pressure, though a cube keeps a shear stress of about 1 GPa, and aged them: it put a vacancy (neutral, and +2) or a proton at each O, or a hydride beside each metal atom, relaxed, undid that and relaxed again, and kept any form that was over 0.04 eV lower with no O–O or metal–metal bond. A wider search can still find lower ones. A sputtered or ALD film isn't made so, and its structure may differ.", "known_errors": "Against PySCF's r²SCAN with all electrons in 11 small molecules, the gradients at In, Ga and Zn were on average 10 to 12% too small with the usual potentials, and 2 to 4% with semicore ones, which free the next s and p shells. With either they were about 4% too small at O, and 3% too large at H. In four cells of amorphous InGaZnO₄, semicore potentials raised In's by 10%, Ga's by 9% and Zn's by 4%. No value here is corrected for that. In five defects' cells with the usual potentials, a cutoff of 600 eV or four k-points moved an element's in r²SCAN by under 1% on average. No larger cell was tried, and no second code has repeated a film.", "lab_check": "Against seven measured couplings of Zn, Ga and O in crystalline oxides and hydroxides, r²SCAN's median miss was 20%, which misses our bar of 15%, LAK's 20% and HSE06's 18%. r²SCAN's were 20 to 26% too small at three Ga, 43% at the one Zn, and up to 17% too large at three O. With semicore potentials, which we tried afterwards, its median miss was 18%. We found none at In or H, or in a film.", "series": "Quadrupole couplings: added H atoms in amorphous In–Ga oxide (In:Ga = 2:1)", "cell": {"name": "cell 2, site 104", "atoms_with_no_defect": "In48 Ga24 O108", "side_Å": 13.15, "film's_density_g/cm³": 6.44}, "charge": "−1", "hydrogen_is": "a hydroxyl", "atoms_within_4_Å_of_the_defect_or_described_below,_by_their_numbers_in_this_cell,_xyz_in_Å": "H 180: 0.00 0.00 0.00; O 156: 0.51 -0.22 -0.85; O 142: -0.95 0.37 1.09; Ga 49: -0.39 0.73 -2.27; In 19: 1.33 2.15 -0.10; O 95: 2.25 0.68 1.05; Ga 54: -2.49 0.85 -0.19; In 39: -1.34 -1.52 1.70; O 104: -2.00 -0.11 -1.79; In 37: 0.21 -2.53 -0.91; O 75: 0.63 -2.44 1.22; O 88: -1.40 2.25 -1.14; In 10: 2.44 -1.37 1.22; O 158: -1.86 -2.69 -0.31; O 80: -0.15 3.19 1.26; In 42: -1.20 1.87 2.69; O 170: 2.26 -2.33 -1.38; O 159: 1.00 0.06 -3.39; O 94: -3.46 -0.47 0.86; O 89: -2.84 2.22 1.23; O 119: -0.39 -2.56 -2.86; Ga 51: 2.35 -1.16 -2.90; In 6: 1.93 3.88 -2.18", "about_this_form": ["Its H is bonded as at charge +1, and metals nearby trap the two further electrons. Except in Ga-rich films with no In, such forms nearly always lie over their site's form at +1 in HSE06, even with the Fermi level at the conduction edge."], "nuclei": [{"nucleus": "²H of atom 180", "is": "a hydroxyl's H", "neighbours_(and_how_many_O_each_metal_has)": "nearest O at 1.012 and 1.49 Å; its O has Ga at 1.94 Å (5 O), In at 2.33 Å (6 O), In at 2.62 Å (4 O)", "C_Q_MHz": {"r²SCAN": 0.156, "LAK": 0.151, "HSE06": 0.157}, "η": {"r²SCAN": 0.13, "LAK": 0.13, "HSE06": 0.13}}, {"nucleus": "¹⁷O of atom 156", "is": "a hydroxyl's O", "neighbours_(and_how_many_O_each_metal_has)": "Ga at 1.94 Å (5 O), In at 2.33 Å (6 O), In at 2.62 Å (4 O); H at 1.012 Å", "from_the_defect_Å": 1.01, "in_the_perfect_film": "Ga at 1.86 Å (5 O), In at 2.03 Å (5 O), In at 2.14 Å (5 O)", "moved_from_there_Å": 2.53, "in_the_perfect_film_in_r²SCAN": {"C_Q_MHz": 5.76, "η": 0.39}, "C_Q_MHz": {"r²SCAN": 4.66, "LAK": 4.65, "HSE06": 4.77}, "η": {"r²SCAN": 0.34, "LAK": 0.46, "HSE06": 0.32}}, {"nucleus": "¹¹⁵In of atom 19", "is": "a metal with a share of the trapped electrons", "neighbours": "O at 2.07, 2.18, 2.27 and 2.62 Å; nearest metal In at 2.78 Å", "from_the_defect_Å": 2.53, "in_the_perfect_film": "O at 2.03, 2.06, 2.15, 2.18 and 2.19 Å; nearest metal In at 3.00 Å", "moved_from_there_Å": 0.74, "s_electrons_gained_in_r²SCAN": 0.17, "in_the_perfect_film_in_r²SCAN": {"C_Q_MHz": 160, "η": 0.39}, "C_Q_MHz": {"r²SCAN": -414, "LAK": -428, "HSE06": -438}, "η": {"r²SCAN": 0.43, "LAK": 0.41, "HSE06": 0.42}}, {"nucleus": "¹¹⁵In of atom 6", "is": "a metal with a share of the trapped electrons", "neighbours": "O at 2.05, 2.14, 2.18 and 2.20 Å; nearest metal In at 2.78 Å", "from_the_defect_Å": 4.86, "in_the_perfect_film": "O at 2.03, 2.10, 2.14, 2.16 and 2.16 Å; nearest metal Ga at 3.11 Å", "moved_from_there_Å": 0.15, "s_electrons_gained_in_r²SCAN": 0.08, "in_the_perfect_film_in_r²SCAN": {"C_Q_MHz": 287, "η": 0.32}, "C_Q_MHz": {"r²SCAN": -133, "LAK": -130, "HSE06": -139}, "η": {"r²SCAN": 0.88, "LAK": 0.75, "HSE06": 0.87}}], "other_atoms_within_4_Å": {"columns": "the atom (and its neighbours), its distance from the defect in Å, C_Q in MHz in the perfect film in r²SCAN, the same here in r²SCAN, LAK and HSE06, and η here in r²SCAN", "rows": ["O 142 (In2Ga, was In3Ga) 1.49 -3.42 3.19 2.96 3.33 0.72", "Ga 49 (5 O) 2.41 -15.4 28.0 28.2 28.8 0.15", "O 95 (In3) 2.57 4.31 4.48 4.06 4.77 0.50", "Ga 54 (6 O) 2.64 17.4 11.7 11.8 12.1 0.76", "In 39 (6 O) 2.64 -352 -435 -433 -460 0.10", "O 104 (InGa2) 2.69 4.33 4.75 4.46 4.92 0.37", "In 37 (6 O, was 5 O) 2.70 250 204 203 213 0.69", "O 75 (In4, was In3) 2.80 -3.04 -2.51 -2.38 -2.64 0.53", "O 88 (InGa3) 2.89 -2.47 2.58 2.48 2.65 0.87", "In 10 (4 O, was 5 O) 3.05 -218 -183 -180 -194 0.77", "O 158 (In3Ga) 3.28 -3.42 -3.80 -3.65 -3.93 0.74", "O 80 (In3Ga) 3.43 -1.94 1.77 1.72 1.83 0.91", "In 42 (6 O) 3.49 196 -225 -224 -238 0.87", "O 170 (InGa2) 3.53 -3.49 -3.59 -3.46 -3.67 0.51", "O 159 (InGa2) 3.54 -4.50 -4.04 -3.85 -4.17 0.65", "O 94 (In3Ga) 3.60 -1.28 1.60 1.48 1.72 0.46", "O 89 (In2Ga2) 3.81 -2.94 3.19 3.01 3.31 0.94", "O 119 (In3) 3.86 2.32 -2.09 -1.94 -2.20 0.76", "Ga 51 (4 O) 3.91 13.6 13.9 14.0 14.4 0.56"]}, "run_times": ["r²SCAN ground state, with core levels and field gradients, in VASP, 2 runs (180 to 181 atoms): 734 to 943 s each on 16 vCPUs (AMD EPYC, Intel Xeon).", "LAK ground state, with core levels and field gradients, in VASP (181 atoms): 1,112 s on 16 vCPUs (AMD EPYC).", "HSE06 ground state, with core levels and field gradients, in VASP (181 atoms): 2,714 s on 16 vCPUs (AMD EPYC)."]}